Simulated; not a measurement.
{"formula": "CoMnTe2", "space_group": "P-4m2", "property": "magnetic ground state among collinear orders", "method": {"name": "r²SCAN+rVV10", "program": "dft", "known_error": "On metals of V to Ni other than oxides and halides in our tests, it told rightly whether a magnet has a net moment or is an antiferromagnet in 82 of 96, made strong magnets' net moments 14% too large on average, and gave moments to 13 of 22 that have no magnetic order. Its competing phases and elements may have used any of our builds. Put on one zero, their energies agreed within 0.13 meV per atom in nine of ten, but about one magnetic run in fifty ended in another state."}, "notes": ["The moments are spins alone, and a site's is that within a sphere whose radius is about 0.4 of its atom's shortest bond.", "The values with spin–orbit coupling rest on a further run, with no atom moved and the spins started along c. All the others leave it out.", "Plain r²SCAN's moments in the antiferromagnetic metals that we tested were about right where the measured ones are large, but 1 to 2 μB too high where those are about 2 μB or less. Plain r²SCAN also gives moments, small or large, to many metals that have no magnetic order.", "r²SCAN puts the magnetic metals Cr, Fe and Co too low in energy beside many of their compounds, so this crystal's energy above the hull may be too high."], "caution": "Some of these results are doubtful; see the notes after them.", "values": {"magnetic_order": "antiferromagnetic", "kind_of_order_is_decided_in_this_method": true, "net_moment_μB_per_formula_unit": 0.0, "site_moments_μB": {"Co": [2.0, -2.0], "Mn": [3.87, -3.87], "Te": [0.05, -0.05]}, "with_spin_orbit": {"sizes_of_spin_moments_μB": {"Co": 2.02, "Mn": 3.88}}, "without_it_on_the_same_k_points": {"sizes_of_spin_moments_μB": {"Co": 2.03, "Mn": 3.88}}, "list_of_orders_from_another_structure_or_filling": [{"order": "the ground state's order (spins opposed in half of the Co–Mn pairs at 2.84 Å, half of the Co–Co pairs at 4.02 Å and none at 6.29 Å)", "energy_meV_per_magnetic_atom": -190}, {"order": "spins opposed in half of the Co–Mn pairs at 2.84 Å, half of the Co–Co pairs at 4.02 Å and all at 6.29 Å", "energy_meV_per_magnetic_atom": -187}, {"order": "Co opposed to Mn (spins opposed in all of the Co–Mn pairs at 2.84 Å, none of the Co–Co pairs at 4.02 Å and none at 6.29 Å)", "energy_meV_per_magnetic_atom": -153}, {"order": "parallel spins", "energy_meV_per_magnetic_atom": 0}]}, "structure": {"cell": {"a": 4.018, "c": 6.288}, "sites": [["Co", "1a", 0, 0, 0], ["Mn", "1b", 0.5, 0.5, 0], ["Te", "2g", 0, 0.5, 0.2718]], "relaxed_in": "r²SCAN+rVV10", "starting_structure": "a calculated one from the Alexandria database"}, "ground_state": {"method": "r²SCAN+rVV10", "program": "dft", "energy_above_hull_meV_per_atom": 117}, "notes_on_the_results": {"notes": ["By their coarse meshes of k-points, the list's energies can be several meV off.", "The runs in the list of orders had another structure, spin state or filling of the orbitals than the ground state, so their energies don't measure the coupling of its spins.", "Spins are opposed in half of the Co–Mn pairs at 2.84 Å and in half of the Co–Co pairs at 4.02 Å. The spins form (100) layers 2.0 Å apart, two up and two down.", "This is the lowest state found from 20 collinear starts. The list's distances and energies, per Co or Mn atom, are from rougher runs with fewer k-points, on one structure close to the final one. With the two compared states relaxed and with the full k-points, this state lies 136 meV per Co or Mn atom below parallel spins. The list leaves out further states, from −140 up.", "Parallel spins gain 59 meV per Co or Mn atom by a distortion that changes the crystal's symmetry, to which an opposed order led, and the comparison allows for that.", "In its magnetic order, a distortion strains the crystal by up to 2.5% and shifts atoms by up to 0.08 Å, which is averaged out in the structure that is given. Before that averaging, Co has 4 Te (1 at 2.60, 2 at 2.64 and 1 at 2.67 Å)."]}}